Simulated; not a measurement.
{"material": "AlN, as a (0001) film at -3% biaxial strain", "series": ["AlN, in a cell of 48 formula units, as a film: the strain changes", "Wurtzites, in a cell of 48 formula units, as a film at -3% strain: the host changes"], "method": "Plane-wave PAW DFT in our DFT code, with static nuclei, in a neutral periodic cell of 48 formula units, Al48N48. Structures were searched with the learned potential PET-MAD, which also proposed the steps, and relaxed on r²SCAN+rVV10's forces at the k-point (¼, ¼, ¼). Values in r²SCAN, PBEsol and LDA are each relaxed again in that functional, on its own lattice, and HSE06's are single points on the r²SCAN+rVV10 structures. Energies, gaps and charges are taken on four k-points that include Γ, after a search for lower electronic states, which also tries spin in the main method, and in the others if the gap is narrow. A gap is between the last filled and the first empty level there, a defect's included. The smooth cutoff is centred at 570 eV, or 510 eV in HSE06. The film is a bulk cell with no surfaces, whose plane is held at this strain from the same composition's stress-free wurtzite phase (positive is tensile). Its height is free. The RPA (with screening to 400 eV) and G₀W₀ are single points on r²SCAN's orbitals, with the r²SCAN+rVV10 structures folded back to their small cells (8×8×5 k-points for 4 atoms). Coordinations are Hoppe's effective ones, with their weighted bond lengths. The layered structure is the wurtzite's own cell, relaxed with each column's mean buckling held at zero, so it needn't be a minimum. Two cells' levels are lined up by the mean electrostatic potential at their N atoms. There is no vibrational, surface or interface energy.", "known_errors": ["The checks against measurements give mean differences, for r²SCAN+rVV10 unless another method is named. Our marks were set beforehand. A value's is in brackets, and changes between compositions or stresses have to be within 50% of their size, with 80% going the right way.", "The lattice constant a, against AlScN and GaScN films: 0.8% off on 13 values (mark 1%); the changes are 31% off; 9 of 9 go the right way. This met our marks.", "The ratio c/a, against AlScN, AlBN, GaScN and ZnMgO films: 0.9% off on 20 values (mark 1.5%); the changes are 33% off; 12 of 12 go the right way. This met our marks.", "The HSE06 gap, against AlScN, AlBN, AlYN and ZnMgO films: 12% off on 13 values (mark 10%); the changes are 39% off; 7 of 8 go the right way. This missed our marks.", "The dopant's share past which rock salt is lower than wurtzite, against where it first appears in films: 33% off on 4 values (mark 25%). This missed our marks. It's 49% against 35 to 40% in AlScN, 37% against 58% in ZnMgO, and 19% against 30% in AlCrN.", "Other dopants weren't checked, nor the effects of vacancies or strain.", "VASP's r²SCAN+rVV10 differs by 1% on 7 energies (of 339 meV per formula unit on average).", "In undoped crystals, on 33 energies (of 350 meV per formula unit on average), the differences from the RPA are 3% for r²SCAN+rVV10, 5% for r²SCAN, 9% for PBEsol, 6% for LDA and 4% for HSE06.", "A doped cell's stress-free phases are searched twice, the second time harder. So a lower form may remain.", "Another quasi-random arrangement of the dopants changed 36 energies between phases by 5% on average, and 27 meV per formula unit at most."], "energy_over_the_wurtzite_phase_meV_per_formula_unit": {"layered hexagonal (held flat)": {"r²SCAN+rVV10": 707.7, "r²SCAN": 707.1, "PBEsol": 664.0, "LDA": 685.1, "HSE06": 700.5, "RPA@r²SCAN": 699.9, "methods_agree_on_the_sign": "yes"}}, "lowest_of_these": {"r²SCAN+rVV10": "wurtzite", "r²SCAN": "wurtzite", "PBEsol": "wurtzite", "LDA": "wurtzite", "HSE06": "wurtzite", "RPA@r²SCAN": "wurtzite"}, "changes": {"from": "AlN, as a (0001) film at 0% biaxial strain", "the layered hexagonal (held flat) phase's energy over the wurtzite phase's, in meV per formula unit": {"r²SCAN+rVV10": 272.8, "r²SCAN": 266.8, "PBEsol": 267.0, "LDA": 279.8, "HSE06": 269.4, "RPA@r²SCAN": 264.1, "methods_agree_on_the_sign": "yes"}, "the wurtzite phase's gap, in eV": {"r²SCAN+rVV10": 0.42, "r²SCAN": 0.42, "PBEsol": 0.38, "LDA": 0.3, "HSE06": 0.45, "G₀W₀@r²SCAN": 0.47, "methods_agree_on_the_sign": "yes"}, "the wurtzite phase's last filled and first empty levels, in eV": {"HSE06": [-0.22, 0.22]}}, "phases": {"wurtzite": {"search": "PET-MAD relaxed 1 start, of which 1 kept this phase, and r²SCAN+rVV10 refined 1.", "r²SCAN+rVV10": {"a_A": 3.011, "c_A": 5.05, "c_over_a": 1.677, "mean_u": 0.3735, "least_and_most_buckling_of_a_column_A": [0.64, 0.64], "volume_per_cation_site_A3": 19.82, "by_element": {"Al": {"coordination": 4.0, "bond_A": 1.86, "bader_charge_e": 2.5}, "N": {"coordination": 4.0, "bond_A": 1.86, "bader_charge_e": -2.5}}, "mean_stress_in_the_plane_GPa": -16.6}, "r²SCAN": {"a_A": 3.014, "c_A": 5.057}, "PBEsol": {"a_A": 3.02, "c_A": 5.067}, "LDA": {"a_A": 2.996, "c_A": 5.028}, "gap_eV": {"r²SCAN+rVV10": 5.31, "r²SCAN": 5.32, "PBEsol": 4.49, "LDA": 4.72, "HSE06": 6.08, "G₀W₀@r²SCAN": 6.89}}, "layered hexagonal (held flat)": {"r²SCAN+rVV10": {"a_A": 3.011, "c_A": 4.57, "c_over_a": 1.518, "mean_u": 0.5, "least_and_most_buckling_of_a_column_A": [0.0, 0.0], "volume_per_cation_site_A3": 17.94, "by_element": {"Al": {"coordination": 3.1, "bond_A": 1.744, "bader_charge_e": 2.53}, "N": {"coordination": 3.1, "bond_A": 1.744, "bader_charge_e": -2.53}}, "mean_stress_in_the_plane_GPa": -62.6}, "r²SCAN": {"a_A": 3.014, "c_A": 4.594}, "PBEsol": {"a_A": 3.02, "c_A": 4.567}, "LDA": {"a_A": 2.996, "c_A": 4.505}, "gap_eV": {"r²SCAN+rVV10": 4.49, "r²SCAN": 4.46, "PBEsol": 3.77, "LDA": 4.08, "HSE06": 5.17}, "last_filled_and_first_empty_levels'_shifts_from_the_wurtzite_phase_eV": {"HSE06": [1.63, 0.73]}}}, "r²SCAN+rVV10_structure_of_the_wurtzite_phase": {"cell_A": [[9.032, 0.0, 0.0], [0.0, 10.429, 0.0], [0.0, 0.0, 10.101]], "fractional_positions": {"Al": "0.0000 0.0000 0.0000; 0.1667 0.2500 0.0000; 0.0000 0.1667 0.2500; 0.1667 0.4167 0.2500; 0.0000 0.0000 0.5000; 0.1667 0.2500 0.5000; 0.0000 0.1667 0.7500; 0.1667 0.4167 0.7500; 0.0000 0.5000 0.0000; 0.1667 0.7500 0.0000; 0.0000 0.6667 0.2500; 0.1667 0.9167 0.2500; 0.0000 0.5000 0.5000; 0.1667 0.7500 0.5000; 0.0000 0.6667 0.7500; 0.1667 0.9167 0.7500; 0.3333 0.0000 0.0000; 0.5000 0.2500 0.0000; 0.3333 0.1667 0.2500; 0.5000 0.4167 0.2500; 0.3333 0.0000 0.5000; 0.5000 0.2500 0.5000; 0.3333 0.1667 0.7500; 0.5000 0.4167 0.7500; 0.3333 0.5000 0.0000; 0.5000 0.7500 0.0000; 0.3333 0.6667 0.2500; 0.5000 0.9167 0.2500; 0.3333 0.5000 0.5000; 0.5000 0.7500 0.5000; 0.3333 0.6667 0.7500; 0.5000 0.9167 0.7500; 0.6667 0.0000 0.0000; 0.8333 0.2500 0.0000; 0.6667 0.1667 0.2500; 0.8333 0.4167 0.2500; 0.6667 0.0000 0.5000; 0.8333 0.2500 0.5000; 0.6667 0.1667 0.7500; 0.8333 0.4167 0.7500; 0.6667 0.5000 0.0000; 0.8333 0.7500 0.0000; 0.6667 0.6667 0.2500; 0.8333 0.9167 0.2500; 0.6667 0.5000 0.5000; 0.8333 0.7500 0.5000; 0.6667 0.6667 0.7500; 0.8333 0.9167 0.7500", "N": "0.0000 0.0000 0.1868; 0.1667 0.2500 0.1868; 0.0000 0.1667 0.4368; 0.1667 0.4167 0.4368; 0.0000 0.0000 0.6868; 0.1667 0.2500 0.6868; 0.0000 0.1667 0.9368; 0.1667 0.4167 0.9368; 0.0000 0.5000 0.1868; 0.1667 0.7500 0.1868; 0.0000 0.6667 0.4368; 0.1667 0.9167 0.4368; 0.0000 0.5000 0.6868; 0.1667 0.7500 0.6868; 0.0000 0.6667 0.9368; 0.1667 0.9167 0.9368; 0.3333 0.0000 0.1868; 0.5000 0.2500 0.1868; 0.3333 0.1667 0.4368; 0.5000 0.4167 0.4368; 0.3333 0.0000 0.6868; 0.5000 0.2500 0.6868; 0.3333 0.1667 0.9368; 0.5000 0.4167 0.9368; 0.3333 0.5000 0.1868; 0.5000 0.7500 0.1868; 0.3333 0.6667 0.4368; 0.5000 0.9167 0.4368; 0.3333 0.5000 0.6868; 0.5000 0.7500 0.6868; 0.3333 0.6667 0.9368; 0.5000 0.9167 0.9368; 0.6667 0.0000 0.1868; 0.8333 0.2500 0.1868; 0.6667 0.1667 0.4368; 0.8333 0.4167 0.4368; 0.6667 0.0000 0.6868; 0.8333 0.2500 0.6868; 0.6667 0.1667 0.9368; 0.8333 0.4167 0.9368; 0.6667 0.5000 0.1868; 0.8333 0.7500 0.1868; 0.6667 0.6667 0.4368; 0.8333 0.9167 0.4368; 0.6667 0.5000 0.6868; 0.8333 0.7500 0.6868; 0.6667 0.6667 0.9368; 0.8333 0.9167 0.9368"}}, "run_times": ["one phase's search with PET-MAD, and its r²SCAN+rVV10 relaxations in our DFT code (96 atoms): 56 s on 4 vCPUs (AMD EPYC).", "one phase's r²SCAN+rVV10 relaxations in our DFT code as a clamped film, with starts and steps from PET-MAD (96 atoms): 49 s on 4 vCPUs (AMD EPYC).", "one route's r²SCAN+rVV10 relaxations and elastic bands in our DFT code, with starts and steps from PET-MAD (96 atoms): 518 s on 4 vCPUs (AMD EPYC).", "r²SCAN+rVV10 single points in our DFT code, with a search for lower electronic states and Bader charges (96 atoms): 150 s on 16 vCPUs (AMD EPYC).", "the phases, bands and saddle relaxed again in r²SCAN, in our DFT code, with steps from PET-MAD (96 atoms): 382 s on 8 vCPUs (AMD EPYC).", "r²SCAN single points in our DFT code, with a search for lower electronic states (96 atoms): 31 s on 16 vCPUs (AMD EPYC).", "the phases, bands and saddle relaxed again in PBEsol, in our DFT code, with steps from PET-MAD (96 atoms): 293 s on 8 vCPUs (AMD EPYC).", "PBEsol single points in our DFT code, with a search for lower electronic states (96 atoms): 25 s on 16 vCPUs (AMD EPYC).", "the phases, bands and saddle relaxed again in LDA, in our DFT code, with steps from PET-MAD (96 atoms): 295 s on 8 vCPUs (AMD EPYC).", "LDA single points in our DFT code, with a search for lower electronic states (96 atoms): 19 s on 16 vCPUs (AMD EPYC).", "HSE06 single points in our DFT code, with a search for lower electronic states (96 atoms): 22 s on one H200.", "single point with r²SCAN, then the RPA, in our DFT code, 3 runs (4 atoms): 12 to 14 s each on one H200.", "single point with r²SCAN, then GW, in our DFT code (4 atoms): 8 s on one H200."]}